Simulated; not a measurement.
{"material": "Fd-3m NdMg₂(111) on Pnma PtSi(100)", "family": "joints between two conductors", "design": {"substrate": "PtSi", "film": "NdMg2", "fit": 1}, "method": "One abrupt interface between two stoichiometric slabs in vacuum, at 0 K, with the film strained to the substrate. Indices are on the axes of each space group's standard setting. Each crystal was relaxed beforehand in r²SCAN+rVV10 in VASP. The learned potential PET-MAD ranked its faces and endings, and with D3 chose the arrangement, and but for magnetic metals and some other magnets set the film's thinning and inner displacements and each slab's far face, which DFT holds as they are. r²SCAN+rVV10 in our DFT code (PAW, 480 eV, dipole correction) relaxed up to 6 Å on each side of the interface, and the same atoms of each slab alone, for up to three pairs of endings. The values are those of the pair with the highest work of separation less the cost of its two cuts, which is the potential's less what the bare slabs gain in DFT.", "check_against_measurements": {"summary": "The works were compared with published values for 30 pairs. The 6 pairs of solid elements, whose values rest on estimated surface energies, were 0.27 J/m² off (root mean square), but the 24 of a metal on a carbide, nitride or boride, mostly measured as liquid drops and then raised by 28% (the median by which the solid metals' calculated surface energies exceed their liquids' measured surface tensions), were 1.3 J/m² too high on average, and their differences hardly beat predicting none (1.15 against 1.26 J/m²). The work functions of 41 faces, nearly all of elements, were 0.31 eV off, and 0.11 eV too low on average. Works between other compounds, and the distance, are unchecked. About a fifth of the library was added after this comparison: most of its magnets, ordered alloys and semimetals, every crystal of over 24 atoms, and those with Pr, Nd or a noble gas.", "properties": {"work of separation": {"bar": "missed, with an error in a change of 1.18 J/m², against a bar of 0.45 and 1.44 for predicting no change", "least_change_taken_as_resolved": "1.45 J/m²"}, "contact potential": {"bar": "missed, with an error in a change of 0.41 eV, against a bar of 0.30 and 0.82 for predicting no change", "least_change_taken_as_resolved": "0.45 eV"}}}, "warnings": ["The 4f electrons of Nd are held in the core, as for a trivalent atom, by pslibrary's PAW files with an added f projector that was set by agreement with VASP.", "Nothing tests how far the two crystals would react in time, or whether this interface could be grown. Other faces, endings or oxygen contents can give very different values."], "substrate": {"formula": "PtSi", "space_group": "Pnma", "lattice_lengths_A": [5.611, 3.606, 5.932], "face": "(100)", "cells_in_the_ending": 1, "outer_planes_before_relaxing": "Si, Pt₂ at 1.0 Å, Si at 2.0 Å, Si at 2.8 Å", "on_the_relaxed_bare_face": "each element's outermost atom lies at a depth of 0.0 Å for Si and 0.8 Å for Pt", "bare_work_function_eV": 5.12}, "film": {"formula": "NdMg2", "space_group": "Fd-3m", "lattice_lengths_A": [8.653, 8.653, 8.653], "face": "(111)", "cells_in_the_ending": 1, "outer_planes_before_relaxing": "Nd, Mg at 0.6 Å, Nd at 1.2 Å", "on_the_relaxed_bare_face": "each element's outermost atom lies at a depth of 0.0 Å for Nd and 0.3 Å for Mg", "note": "The lattice lengths are the unstrained crystal's, and the bare levels the strained film's.", "bare_work_function_eV": 3.28}, "fit": "2 cells of NdMg₂(111) on 3 of PtSi(100), with [10-1] along [001], in 64.2 Å² and 96 atoms; the film is strained by +2.1% and −3.0% in the plane and +0.4% along its normal", "values": {"work_of_separation_J_per_m2": 3.27, "shortest_distance_across_A": 2.64, "contact_potential_eV": -1.83}, "standard_errors": {}, "definitions": {"work_of_separation_J_per_m2": "The energy to part the interface into two relaxed slabs, with the film still strained.", "shortest_distance_across_A": "The shortest distance between an atom of the substrate and one of the film.", "contact_potential_eV": "The film's work function less the substrate's, on the bare faces that join."}, "search": ["the learned potential PET-MAD, with D3's dispersion, relaxed 32 placings of 2 pairs of endings, and has a work of separation of 3.10 J/m² for this one", "PtSi ends, before relaxing and in one cell of its face, in Si, Pt₂ at 1.0 Å, Si at 2.0 Å, Si at 2.8 Å", "NdMg₂ ends, before relaxing and in one cell of its face, in Nd, Mg at 0.6 Å, Nd at 1.2 Å", "the potential has no spin, and was given La in place of Nd"], "other_endings": ["in the same DFT with NdMg₂ ending in Mg₃, Nd at 1.9 Å, Mg at 2.5 Å, which ranks 0.62 J/m² behind: contact potential −1.23 eV and work of separation 2.67 J/m², with a bare work function of 3.89 eV for NdMg₂ and Mg–Si nearest across (its joined cell's furthest atom, of Nd, moved 0.94 Å)"], "bonding": "shortest distance across 2.64 Å (Mg–Si, the film's atom first); contacts within 1.17 times their covalent radii and 0.7 Å of both atoms' shortest: Mg–Si 4.7 per nm² at 2.64–2.80 Å, Nd–Si 10.9 per nm² at 2.77–3.30 Å, Mg–Pt 4.7 per nm² at 2.86–3.06 Å, Nd–Pt 12.5 per nm² at 2.94–3.39 Å", "structure": {"cell_A": [[0.0, 5.932, 0.0], [-10.818, 0.0, 0.0], [0.0, 0.0, 40.96]], "symbols": "Si Pt Pt Si Si Pt Pt Si Si Pt Pt Si Si Pt Pt Si Si Pt Pt Si Si Pt Pt Si Si Pt Pt Si Si Pt Pt Si Si Pt Pt Si Si Pt Pt Si Si Pt Pt Si Si Pt Pt Si Si Pt Pt Si Si Pt Pt Si Si Pt Pt Si Mg Mg Mg Nd Mg Nd Mg Mg Mg Nd Mg Nd Mg Mg Mg Nd Mg Nd Mg Mg Mg Nd Mg Nd Mg Mg Mg Nd Mg Nd Mg Mg Mg Nd Mg Nd", "substrate_atoms": 60, "positions_from_the_learned_potential_A": [[-6.32, 0.51, 6.74], [-4.52, 1.81, 7.55], [-6.32, 4.21, 7.66], [-4.51, 5.47, 8.5], [-6.32, 2.47, 9.34], [-4.51, 1.11, 10.39], [-6.32, 4.75, 10.48], [-4.51, 3.41, 11.36], [-6.31, 0.49, 12.22], [-4.51, 1.82, 13.19], [-6.31, 4.11, 13.24], [-4.51, 5.44, 14.21], [-6.28, 2.47, 15.02], [-4.49, 1.16, 16.0], [-6.26, 4.79, 15.99], [-4.49, 3.44, 17.08], [-6.32, 0.46, 17.8], [-4.56, 1.75, 18.83], [-6.38, 4.06, 18.77], [-4.67, 5.35, 19.62], [-2.71, 0.51, 6.74], [-0.91, 1.81, 7.55], [-2.71, 4.21, 7.66], [-0.91, 5.47, 8.5], [-2.71, 2.47, 9.34], [-0.91, 1.11, 10.39], [-2.71, 4.75, 10.48], [-0.91, 3.41, 11.36], [-2.7, 0.49, 12.22], [-0.9, 1.82, 13.19], [-2.7, 4.11, 13.24], [-0.9, 5.44, 14.21], [-2.69, 2.51, 15.07], [-0.9, 1.15, 16.01], [-2.69, 4.78, 16.12], [-0.88, 3.43, 17.12], [-2.68, 0.49, 17.95], [-0.83, 1.77, 18.87], [-2.7, 4.07, 18.98], [-0.81, 5.39, 19.67], [-9.93, 0.51, 6.74], [-8.12, 1.81, 7.55], [-9.92, 4.21, 7.66], [-8.12, 5.47, 8.5], [-9.92, 2.47, 9.34], [-8.12, 1.11, 10.39], [-9.92, 4.75, 10.48], [-8.12, 3.41, 11.36], [-9.92, 0.49, 12.22], [-8.11, 1.82, 13.19], [-9.92, 4.11, 13.24], [-8.11, 5.44, 14.21], [-9.94, 2.51, 15.03], [-8.1, 1.15, 15.94], [-9.98, 4.8, 16.04], [-8.11, 3.5, 16.94], [-9.93, 0.45, 17.85], [-8.14, 1.78, 18.7], [-9.8, 4.14, 18.93], [-8.03, 5.59, 19.74], [-10.65, 1.77, 34.19], [-10.64, 4.74, 34.19], [-7.96, 0.29, 34.22], [-7.93, 3.26, 32.37], [-9.76, 0.29, 31.71], [-0.79, 3.26, 31.16], [-8.86, 4.75, 29.21], [-8.87, 1.78, 29.21], [-0.76, 0.29, 29.21], [-0.72, 3.26, 27.32], [-7.97, 3.26, 26.7], [-9.87, 0.34, 26.08], [-7.06, 1.75, 24.25], [-7.13, 4.74, 24.21], [-9.84, 3.32, 24.17], [-9.86, 0.28, 21.96], [-0.82, 3.3, 21.26], [-7.96, 3.14, 21.33], [-5.24, 4.73, 34.19], [-5.23, 1.78, 34.19], [-2.55, 3.26, 34.22], [-2.52, 0.29, 32.37], [-4.35, 3.26, 31.71], [-6.2, 0.3, 31.16], [-3.45, 1.78, 29.21], [-3.46, 4.75, 29.21], [-6.17, 3.26, 29.21], [-6.13, 0.3, 27.32], [-2.56, 0.3, 26.7], [-4.43, 3.29, 26.06], [-1.71, 4.76, 24.1], [-1.62, 1.85, 24.16], [-4.41, 0.29, 24.24], [-4.4, 3.32, 21.83], [-6.2, 0.22, 21.76], [-2.76, 0.63, 21.34]], "relaxed_positions_A": [[-6.32, 0.51, 6.74], [-4.52, 1.81, 7.55], [-6.32, 4.21, 7.66], [-4.51, 5.47, 8.5], [-6.32, 2.47, 9.34], [-4.51, 1.11, 10.39], [-6.32, 4.75, 10.48], [-4.51, 3.41, 11.36], [-6.31, 0.49, 12.22], [-4.51, 1.82, 13.19], [-6.31, 4.11, 13.24], [-4.51, 5.44, 14.21], [-6.29, 2.48, 15.02], [-4.5, 1.17, 15.98], [-6.27, 4.8, 15.99], [-4.48, 3.44, 17.1], [-6.31, 0.48, 17.8], [-4.54, 1.74, 18.85], [-6.36, 4.06, 18.78], [-4.63, 5.36, 19.64], [-2.71, 0.51, 6.74], [-0.91, 1.81, 7.55], [-2.71, 4.21, 7.66], [-0.91, 5.47, 8.5], [-2.71, 2.47, 9.34], [-0.91, 1.11, 10.39], [-2.71, 4.75, 10.48], [-0.91, 3.41, 11.36], [-2.7, 0.49, 12.22], [-0.9, 1.82, 13.19], [-2.7, 4.11, 13.24], [-0.9, 5.44, 14.21], [-2.7, 2.51, 15.05], [-0.91, 1.17, 15.99], [-2.7, 4.79, 16.09], [-0.9, 3.46, 17.12], [-2.69, 0.48, 17.93], [-0.84, 1.76, 18.84], [-2.71, 4.05, 19.0], [-0.81, 5.4, 19.64], [-9.93, 0.51, 6.74], [-8.12, 1.81, 7.55], [-9.92, 4.21, 7.66], [-8.12, 5.47, 8.5], [-9.92, 2.47, 9.34], [-8.12, 1.11, 10.39], [-9.92, 4.75, 10.48], [-8.12, 3.41, 11.36], [-9.92, 0.49, 12.22], [-8.11, 1.82, 13.19], [-9.92, 4.11, 13.24], [-8.11, 5.44, 14.21], [-9.94, 2.49, 15.03], [-8.12, 1.17, 15.91], [-9.95, 4.8, 16.02], [-8.12, 3.48, 16.96], [-9.91, 0.46, 17.83], [-8.12, 1.78, 18.68], [-9.82, 4.11, 18.88], [-8.02, 5.57, 19.68], [-10.75, 1.79, 34.09], [-10.74, 4.77, 34.09], [-8.06, 0.32, 34.12], [-8.03, 3.28, 32.27], [-9.86, 0.32, 31.62], [-0.9, 3.28, 31.06], [-8.97, 4.77, 29.12], [-8.97, 1.8, 29.11], [-0.86, 0.31, 29.11], [-0.82, 3.28, 27.22], [-8.07, 3.28, 26.6], [-9.84, 0.32, 25.95], [-7.13, 1.78, 24.18], [-7.12, 4.76, 24.16], [-9.87, 3.31, 24.02], [-9.83, 0.32, 21.87], [-0.76, 3.31, 21.24], [-7.95, 3.19, 21.25], [-5.34, 4.76, 34.09], [-5.33, 1.8, 34.09], [-2.66, 3.28, 34.12], [-2.62, 0.31, 32.27], [-4.45, 3.28, 31.62], [-6.3, 0.32, 31.06], [-3.56, 1.8, 29.12], [-3.56, 4.77, 29.11], [-6.27, 3.28, 29.11], [-6.23, 0.32, 27.22], [-2.66, 0.32, 26.6], [-4.45, 3.29, 25.95], [-1.71, 4.8, 24.01], [-1.69, 1.86, 24.13], [-4.42, 0.35, 24.14], [-4.41, 3.37, 21.79], [-6.19, 0.32, 21.68], [-2.73, 0.68, 21.22]], "largest_force_eV_per_A": 0.044}, "run_times": ["structure search with the learned potential PET-MAD and D3 (96 atoms): 139 s on 16 vCPUs (AMD EPYC).", "r²SCAN+rVV10 relaxation of a slab in our DFT code, 5 runs (36 to 96 atoms): 74 to 646 s each on 16 vCPUs (AMD EPYC, Intel Xeon).", "r²SCAN+rVV10 single point of a slab in our DFT code, 5 runs (36 to 96 atoms): 48 to 506 s each on 16 vCPUs (AMD EPYC, Intel Xeon)."]}